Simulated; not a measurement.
{"formula": "NaH2As3O9", "space_group": "P-1", "property": "effective masses", "method": {"name": "r²SCAN without spin–orbit coupling or phonons, as the bare bands' conductivity masses, averaged over each edge's carriers at 300 K", "program": "The DFT code and BoltzTraP2 26.3.1", "known_error": "We have no test on bands as narrow as its holes', whose masses depend strongly on the functional, and whose real carriers often hop as small polarons, while in our tests the electrons' masses of 12 semiconductors were 8% off HSE06's."}, "notes": ["A carrier's mass is the harmonic mean over directions.", "The distance to the next band is the least at one k-point, among the states within 0.1 eV of the edge.", "A density-of-states mass gives the effective density of states at 300 K, and can lie under the conductivity mass where a band isn't parabolic.", "Values are capped at 50 mₑ. A heavier mass is only rough, and the interpolation's noise can make it far too light.", "Coordinates of k are in the reciprocal axes of the conventional cell.", "The remaining notes are on the crystal's structure and ground state.", "The gap in r²SCAN is typically 20 to 30% too narrow, by our tests."], "caution": "Some of these results are doubtful; see the notes after them.", "structure": {"cell": {"a": 7.203, "b": 7.581, "c": 7.862, "alpha": 110.04, "beta": 107.28, "gamma": 106.3}, "sites": [["Na", "2i", 0.1826, 0.1796, 0.4578], ["H", "2i", 0.1315, 0.8073, 0.8867], ["H", "2i", 0.3748, 0.6368, 0.5765], ["As", "2i", 0.134, 0.6545, 0.333], ["As", "2i", 0.3115, 0.1624, 0.0477], ["As", "2i", 0.3462, 0.5648, 0.0235], ["O", "2i", 0.1029, 0.5567, 0.8543], ["O", "2i", 0.1053, 0.859, 0.4528], ["O", "2i", 0.1058, 0.9234, 0.8722], ["O", "2i", 0.184, 0.3145, 0.0023], ["O", "2i", 0.2219, 0.5352, 0.4688], ["O", "2i", 0.317, 0.7177, 0.2392], ["O", "2i", 0.3945, 0.1985, 0.2799], ["O", "2i", 0.4078, 0.4311, 0.8186], ["O", "2i", 0.4916, 0.8159, 0.0364]], "relaxed_in": "r²SCAN", "starting_structure": "a measured one from the Crystallography Open Database"}, "values": {"electron_mass_mₑ": 0.55, "electron_masses_by_direction_mₑ": {"at 18° from a": 0.48, "at 9° from b": 0.55, "at 10° from the normal to the ab plane": 0.66}, "electron_density_of_states_mass_mₑ": 0.54, "effective_density_of_conduction_states_at_300_K_per_cm3": 1e+19, "conduction_bottom_at": "Γ", "distance_to_the_next_conduction_band_eV": 1.53, "hole_mass_mₑ": "over 50", "hole_masses_by_direction_mₑ": {"at 16° from [111]": 33, "at 16° from [1−10]": "over 50", "at 3° from [11−1]": "over 50"}, "hole_density_of_states_mass_mₑ": 28, "effective_density_of_valence_states_at_300_K_per_cm3": 3.7e+21, "valence_top_at": "zone-boundary point k = (0.5, −0.5, 0)", "distance_to_the_next_valence_band_eV": 0.0}, "ground_state": {"method": "r²SCAN", "program": "dft", "energy_above_hull_meV_per_atom": 0, "magnetic_order": "none"}, "notes_on_the_results": {"notes": ["Holes, whose edge lies at the zone-boundary point k = (0.5, −0.5, 0): 33.2 mₑ at 16° from [111], 59 at 16° from [1−10] and 140 at 3° from [11−1], with a harmonic mean of 55. Their density-of-states mass, with all bands and valleys, is 27.9 mₑ. At the edge's own wavevector, the next band lies 0.03 eV lower. Among the states within 0.1 eV of the edge, that vertical distance falls to zero.", "HSE06 puts the valence top at Γ, so the holes' masses may differ from these.", "A check of the slopes at some points suggests that the interpolation makes the holes about 12% too heavy."]}, "run_times": {"this_property": ["r²SCAN single point with band energies, 6 runs (30 atoms, 36 k-points): from 11 s (bands at 1 k-point) to 32 s (bands at 320 k-points) on 16 vCPUs (AMD EPYC), summing to 2.0 min.", "BoltzTraP2, band interpolation and Boltzmann transport (30 atoms, 10 bands, 482 irreducible k-points): 9 s on 4 vCPUs (AMD EPYC).", "Together these used 33 vCPU-minutes."]}}